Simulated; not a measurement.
{"formula": "Rb2KMg2Cl7", "space_group": "I4/mmm", "property": "refractive index and optical absorption", "method": {"name": "r²SCAN+rVV10 by independent particles, moved to HSE06's gap, without excitons, local fields, phonons or spin–orbit coupling", "program": "dft", "known_error": "In our tests on 54 crystals with direct gaps over 1.2 eV, it missed the refractive index measured below the gap by 3% on average, while Abbe numbers were about a quarter too high, and absorption near the edge was often only half the measured."}, "notes": ["The onsets rest on HSE06's gap, which is too narrow in such halides, and leave out excitons, which lower a real edge and so take back part of that error. In our tests on five, that gap lay from 1.5 eV under the measured edge of absorption to 0.3 above it.", "The remaining notes are on the crystal's structure and ground state.", "The gap of a halide in r²SCAN+rVV10 is typically 25 to 35% too narrow, by our tests."], "structure": {"cell": {"a": 4.947, "c": 25.855}, "sites": [["Rb", "4e", 0, 0, 0.1821], ["K", "2a", 0, 0, 0], ["Mg", "4e", 0, 0, 0.403], ["Cl", "2b", 0, 0, 0.5], ["Cl", "4e", 0, 0, 0.3075], ["Cl", "8g", 0, 0.5, 0.0931]], "relaxed_in": "r²SCAN+rVV10", "starting_structure": "a calculated one from the Alexandria database"}, "values": {"refractive_index_at_long_wavelengths": 1.64, "electronic_permittivity": 2.7, "refractive_index_at_589_nm": 1.66, "birefringence_at_long_wavelengths": 0.001, "birefringence_at_589_nm": 0.001, "abbe_number": 51, "onset_of_direct_absorption_at_1_per_μm_eV": 6.55, "onset_above_band_gap_eV": 0.38, "onset_of_direct_absorption_at_10_per_μm_eV": 7.27, "direct_absorption_at_589_nm_per_μm": 0, "efficiency_of_an_ideal_solar_cell_0.5_μm_thick_by_direct_absorption_percent": 0.0}, "ground_state": {"method": "r²SCAN+rVV10", "program": "dft", "energy_above_hull_meV_per_atom": 10, "magnetic_order": "none"}, "notes_on_the_results": {"notes": ["Every transition is moved up by 0.64 eV, which makes the least direct gap 6.54 eV, as in HSE06. The band gap in HSE06 is 6.18 eV, and without phonons nothing is absorbed between the two.", "The transition across r²SCAN+rVV10's least direct gap, at Γ, is allowed: its Kane energy 2|p|²/m is 5.11 eV, as a mean over polarisations (7.7 across c and 0.00 along c). That is summed over the 2 transitions within about 0.03 eV of the lowest. Another strong transition lies only 0.03 eV higher, and isn't counted.", "The polarisations' onsets lie close together: their spread, from where one reaches 1 per μm to where all do, is 0.02 eV.", "Up to 14 eV, the mean ε₂, smoothed by 0.1 eV, has peaks of 5.3 at 9.9 eV and 3.1 at 13.0 eV."]}, "run_times": {"this_property": ["HSE06 single point with band energies (12 atoms, 25 k-points, bands at 6 k-points): 17 s on 16 vCPUs (Intel Xeon).", "r²SCAN+rVV10 single point with independent-particle optics (12 atoms, 64 k-points, 110 bands, k·p interpolation between the k-points): 26 s on 4 vCPUs (AMD EPYC).", "r²SCAN+rVV10 single point with independent-particle optics (12 atoms, 64 k-points, 1 k-point for the optics, 36 empty bands): 18 s on 4 vCPUs (AMD EPYC).", "Together these used 7.5 vCPU-minutes."]}}